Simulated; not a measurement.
{"formula": "Ca3Pd2Au2Ge4", "space_group": "Immm", "property": "Mössbauer parameters", "of": {"nucleus": "197Au"}, "method": {"name": "r²SCAN", "program": "dft", "known_error": "Those of linear gold(I) were 11 to 38% too small, and those of square-planar gold(III) up to 1.9 mm/s off, most of all where the measured one is near zero."}, "notes": ["Spin–orbit coupling is left out, which can move the gradients at and beside Au. In our tests it moved some heavy elements' by next to nothing, and Bi's in Bi₂Se₃ by over half.", "The line was fitted to shifts from −1.47 to +2.45 mm/s, so one outside that range may be further off."], "values": {"sites": {"Au": {"isomer_shift_mm_per_s": null, "quadrupole_splitting_mm_per_s": 3.75, "Vzz_1e21_V_per_m2": 34.9, "asymmetry": 0.3, "Vzz_axis": "along a"}}}, "structure": {"cell": {"a": 4.256, "b": 4.38, "c": 24.786}, "sites": [["Ca", "2a", 0, 0, 0], ["Ca", "4j", 0.5, 0, 0.3517], ["Pd", "4i", 0, 0, 0.2507], ["Au", "4j", 0.5, 0, 0.0977], ["Ge", "4i", 0, 0, 0.4512], ["Ge", "4j", 0.5, 0, 0.1991]], "relaxed_in": "r²SCAN", "starting_structure": "a calculated one from the Open Quantum Materials Database"}, "ground_state": {"method": "r²SCAN", "program": "dft", "energy_above_hull_meV_per_atom": 31, "magnetic_order": "none"}, "notes_on_the_results": {"notes": ["The parameters are for atoms at rest. Velocities are for the γ ray of 77.3 keV. The splitting has the sign of eQVzz, for the ground level's tabulated quadrupole moment Q of +547 mb (Stone, IAEA, INDC(NDS)-0833, 2021).", "At Au the isomer shift comes out as +4.45 mm/s.", "By Löwdin's projections in the DFT code, Au's d orbitals hold 9.60 electrons, and dxy + dx²−y² − (dxz + dyz)/2 − dz² is −0.08, with z along the axis of Vzz. These counts move charge from anions to cations, so they compare only between sites with like neighbours, and to about 0.03 electron. A positive imbalance makes Vzz more positive, but uneven p orbitals, which aren't counted, often outweigh it.", "The isomer shift is against a source in Pt, from the density at the nucleus by a straight line that is fitted to the measured shifts of 12 sites. It misses those by nearly a fifth of their range, so the shift isn't given as a value."]}, "run_times": {"this_property": ["r²SCAN single point with electric field gradients (11 atoms, 880 k-points): 2.0 min on 4 vCPUs (Intel Xeon).", "r²SCAN single point with electric field gradients on a coarser k-mesh as a check (11 atoms, 400 k-points): 73 s on 4 vCPUs (Intel Xeon).", "r²SCAN single point (11 atoms, 400 k-points): 82 s on 4 vCPUs (Intel Xeon).", "Together these used 19 vCPU-minutes."]}}